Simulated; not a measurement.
{"formula": "InCrWO6", "space_group": "P-31c", "property": "electric field gradients and quadrupole couplings", "method": {"name": "r²SCAN+U (U = 1 eV on Cr and 3 eV on W)", "program": "dft", "known_error": "In our tests on 74 crystals, none a known magnet or with a U, 83 quadrupole couplings lay typically 10% from the measured ones, but small ones can be far off, and in four salts with nearly degenerate d orbitals Fe's Mössbauer splittings were mostly 1.6 to 3 times too large."}, "notes": ["The gradients are for atoms at rest. Vzz is the tensor's principal value of largest size. A coupling is the size of eQVzz/h, for the isotope's tabulated quadrupole moment Q (Stone, IAEA, INDC(NDS)-0833, 2021).", "Spin–orbit coupling is left out, which can move the gradients at and beside In and W. In our tests it moved some heavy elements' by next to nothing, and Bi's in Bi₂Se₃ by over half.", "We haven't compared a gradient at W with measurement, so the known error doesn't cover it.", "The gradients are those of the magnetic state, whose order, uneven filling of the orbitals or slight distortion can give a site a gradient or an asymmetry that the structure's symmetry forbids. Where it makes a site's atoms differ, the largest is given. An NQR line leaves out the hyperfine field of that order, which would split it.", "The remaining notes are on the crystal's structure and ground state.", "In our tests on oxides, the gap in r²SCAN with a U missed measured ones by 0.5 eV on average, and was about as often too wide as too narrow.", "r²SCAN+U can choose the wrong magnetic order, or give one to a crystal that really has none."], "caution": "Some of these results are doubtful; see the notes after them.", "structure": {"cell": {"a": 5.061, "c": 9.218}, "sites": [["In", "2b", 0, 0, 0], ["Cr", "2c", "1/3", "2/3", 0.25], ["W", "2d", "2/3", "1/3", 0.25], ["O", "12i", 0.0097, 0.358, 0.6356]], "relaxed_in": "r²SCAN+U (U = 1 eV on Cr and 3 eV on W)", "starting_structure": "a calculated one from the Alexandria database"}, "values": {"sites": {"In": {"Vzz_1e21_V_per_m2": -0.67, "asymmetry": 0.0, "Vzz_axis": "along c", "isotope": "115In", "quadrupole_coupling_size_MHz": 12.5, "highest_NQR_line_MHz": 2.09}, "Cr": {"Vzz_1e21_V_per_m2": -0.3, "asymmetry": 0.0, "isotope": "53Cr", "quadrupole_coupling_size_MHz": 1.08, "highest_NQR_line_MHz": 0.539}, "W": {"Vzz_1e21_V_per_m2": 9.12, "asymmetry": 0.0}, "O": {"Vzz_1e21_V_per_m2": -4.68, "asymmetry": 0.92, "isotope": "17O", "quadrupole_coupling_size_MHz": 2.9, "highest_NQR_line_MHz": 0.777}}}, "ground_state": {"method": "r²SCAN+U", "program": "dft", "energy_above_hull_meV_per_atom": 10, "magnetic_order": "antiferromagnetic"}, "notes_on_the_results": {"notes": ["By Löwdin's projections, In's p orbital along the axis of Vzz holds 0.38 electrons, and the two across it 0.38 each on average. These counts move charge from anions to cations, so they compare only between sites with like neighbours, and to about 0.03 electron. In our tests an imbalance of under 0.2 electron followed the gradient poorly.", "Where the asymmetry is near 1, Vzz's sign and axis say little."]}, "run_times": {"this_property": ["r²SCAN+U single point with electric field gradients (18 atoms, 256 k-points, spin-polarised): 22 s on 16 vCPUs (AMD EPYC).", "r²SCAN+U single point (18 atoms, 256 k-points, spin-polarised): 22 s on 16 vCPUs (AMD EPYC).", "Together these used 12 vCPU-minutes."]}}